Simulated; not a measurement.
{"formula": "ThTiSi3", "space_group": "P6_3/mmc", "property": "relaxed structure and formation energy", "method": {"name": "r²SCAN", "program": "our DFT code", "known_error": "On alloys and other crystals with few anions or none in our tests, it missed measured formation enthalpies by 0.05 eV per atom and volumes by 1.5% on average. Its competing phases and elements may have used any of our builds. Put on one zero, their energies agreed within 0.13 meV per atom in nine of ten, but about one magnetic run in fifty ended in another state."}, "notes": ["A learned potential took the relaxation's first steps, and DFT finished it. No distortion of lower symmetry was looked for, except any that an order of spins or orbitals brings, so the crystal may be unstable against one.", "The values with spin–orbit coupling rest on a further run, with no atom moved. All the others leave it out. In our tests on ThN and ThTe, the coupling raised the formation energy by 0.01 eV per atom in our DFT code, but by 0.06 and 0.03 in VASP.", "The hull is built from a list of measured and predicted phases of these elements, in the same method. Most of those were relaxed by a learned potential and then loosely by DFT, which in a few left the potential's cell as it was.", "In our tests the cohesive energies of 22 transition metals missed by 0.4 eV per atom on average, and a compound carries its elements' errors in proportion.", "In our tests the cohesive energies of Th to Cm missed by up to 1 eV per atom.", "The states at the Fermi level are averaged over about 0.1 eV.", "The formation energy is relative to fcc Th, ω-Ti (lower in r²SCAN than its usual form) and diamond Si.", "Our list of phases has no other structure of this formula, so none was compared.", "Thorium has no stable isotope, so this crystal is radioactive."], "values": {"formation_energy_eV_per_atom": -0.707, "energy_above_hull_meV_per_atom": 0, "cohesive_energy_eV_per_atom": 5.63, "band_gap_eV": 0.0, "states_at_fermi_level_per_eV_per_atom": 0.53, "unenhanced_sommerfeld_coefficient_mJ_per_K2_per_mol_of_atoms": 1.24, "density_g_per_cm3": 6.51, "volume_Å3_per_atom": 18.59, "magnetic_order": "none", "formation_energy_with_spin_orbit_eV_per_atom": -0.703, "band_gap_with_spin_orbit_eV": 0.0, "states_at_fermi_level_with_spin_orbit_per_eV_per_atom": 0.52, "dimensions_of_bonding": 3, "is_polar": false, "nearest_neighbours_Å": {"Si–Si": 2.4, "Ti–Si": 2.58, "Th–Si": 3.08}, "neighbours": {"Th": "12 Si (6 at 3.08 and 6 at 3.19 Å) [distorted anticuboctahedron]", "Ti": "6 Si at 2.58 Å and 2 Ti at 2.88 Å", "Si": "2 Si at 2.40 Å, 2 Ti at 2.58 Å and 4 Th (2 at 3.08 and 2 at 3.19 Å)"}, "shortest_distances_of_other_pairs_Å": {"Th–Ti": 3.81}, "lowest_mixture_of_other_formulas": [{"formula": "ThSi2", "space_group": "P6/mmm", "share_of_atoms": 0.6, "formation_energy_eV_per_atom": -0.628, "structure_is_from": "the Materials Project"}, {"formula": "TiSi", "space_group": "Pnma", "share_of_atoms": 0.4, "formation_energy_eV_per_atom": -0.796, "structure_is_from": "the Materials Project"}], "energy_above_that_mixture_meV_per_atom": -12}, "structure": {"cell": {"a": 6.105, "c": 5.758}, "sites": [["Th", "2c", "1/3", "2/3", 0.25], ["Ti", "2a", 0, 0, 0], ["Si", "6h", 0.7976, 0.5952, 0.25]], "relaxed_in": "r²SCAN", "before_relaxation": {"source": "a calculated one, made by putting other elements into a structure from the Materials Project or the Crystallography Open Database and relaxing it with the learned potential PET-OMat", "space_group": "P6_3/mmc", "cell": {"a": 6.11, "c": 5.754}, "sites": [["Th", "2c", "1/3", "2/3", 0.25], ["Ti", "2a", 0, 0, 0], ["Si", "6h", 0.7987, 0.5974, 0.25]]}}, "notes_on_the_results": {"notes": ["The relaxed crystal is itself among the listed phases, one from OQMD.", "No lower state came from starting with parallel or opposed spins."]}, "run_times": {"relaxation_and_ground_state": ["The learned potential PET-MAD, first guess at the structure, which DFT may not use (10 atoms): 18 s on 4 vCPUs (AMD EPYC).", "Our DFT code, r²SCAN single point, 10 runs: from 8 s (10 atoms, 4×4×4 k-mesh, spin-polarised) to 93 s (20 atoms, 108 k-points, spin-polarised, light settings) on 4 vCPUs, summing to 4.1 min.", "Our DFT code, r²SCAN single point (10 atoms, 6×6×6 k-mesh, spin-polarised, light settings): 6 s on 16 vCPUs (Intel Xeon).", "Our DFT code, r²SCAN relaxation (10 atoms, 252 k-points, 5 steps): 16 s on 4 vCPUs (Intel Xeon 6975P-C).", "Our DFT code, r²SCAN single point with band energies (10 atoms, 7×7×7 k-mesh, bands at 132 k-points): 17 s on 4 vCPUs (Intel Xeon 6975P-C).", "Our DFT code, r²SCAN single point with density of states (10 atoms, 5×5×5 k-mesh, 10×10×10 k-mesh for the density of states): 12 s on 4 vCPUs (Intel Xeon Platinum 8259CL).", "Our DFT code, r²SCAN+SOC single point with density of states (10 atoms, 5×5×5 k-mesh, 10×10×10 k-mesh for the density of states): 41 s on 4 vCPUs (Intel Xeon 6975P-C).", "Together these used 25 vCPU-minutes."]}}